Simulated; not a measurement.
{"formula": "SbO2", "space_group": "Pna2_1", "property": "elastic stiffness", "method": {"name": "r²SCAN, from the stresses under strains of about 1% with the atoms relaxed, at 0 K", "program": "dft", "known_error": "In our tests of r²SCAN on semiconductors and insulators without moments, the bulk modulus was typically 6% from the measured one (167 crystals), and the shear modulus 4%, mostly too high (57)."}, "notes": ["The constants are the independent ones, in Voigt's notation, with x along a and y in the plane of a and b.", "The first three moduli are a polycrystal's, as Hill's means of Reuss's and Voigt's bounds, and they give the sound speeds and the Debye temperature. The hydrostatic bulk modulus is a single crystal's, in the limit of zero pressure. The minimum conductivity is Cahill's estimate of what vibrations alone would carry in the same solid fully disordered, at high temperature, and isn't the crystal's.", "An elastically stable crystal can still have unstable vibrations.", "The values leave out spin–orbit coupling.", "The remaining notes are on the crystal's structure and ground state.", "The gap in r²SCAN is typically 20 to 30% too narrow, by our tests."], "values": {"bulk_modulus_GPa": 106, "shear_modulus_GPa": 72.6, "young_modulus_GPa": 178, "poisson_ratio": 0.22, "elastically_stable": true, "elastic_constants_GPa": {"C11": 210, "C12": 71.4, "C13": 37.8, "C22": 178, "C23": 59.8, "C33": 233, "C44": 56.6, "C55": 62.9, "C66": 105}, "density_g_per_cm3": 6.53, "hydrostatic_bulk_modulus_GPa": 106, "bulk_modulus_bounds_GPa": [106, 107], "shear_modulus_bounds_GPa": [70.2, 75.1], "universal_anisotropy_index": 0.35, "bulk_over_shear_modulus": 1.47, "young_moduli_along_x_y_z_GPa": [180, 144, 212], "linear_compressibilities_along_x_y_z_per_TPa": [3.08, 3.4, 2.92], "longitudinal_sound_speed_km_per_s": 5.58, "transverse_sound_speed_km_per_s": 3.34, "mean_sound_speed_km_per_s": 3.69, "debye_temperature_K": 467, "minimum_lattice_thermal_conductivity_W_per_m_K": 1.2}, "measured": ["Measured: bulk modulus 143 GPa (α).", "Measured: density 6.64 g/cm³ (orthorhombic, 298 K).", "Measured: density 6.64 g/cm³ (cervantite, synthetic).", "Measured: density 6.64 g/cm³ (cervantite)."], "structure": {"cell": {"a": 5.458, "b": 4.839, "c": 11.852}, "sites": [["Sb", "4a", 0.0228, 0.0378, 0], ["Sb", "4a", 0.1303, 0.5011, 0.2485], ["O", "4a", 0.0772, 0.8011, 0.8051], ["O", "4a", 0.1502, 0.6658, 0.4064], ["O", "4a", 0.1537, 0.2976, 0.6925], ["O", "4a", 0.1811, 0.34, 0.0942]], "relaxed_in": "r²SCAN", "starting_structure": "a measured one from the Crystallography Open Database"}, "ground_state": {"method": "r²SCAN", "program": "dft", "energy_above_hull_meV_per_atom": 0, "magnetic_order": "none"}, "run_times": {"this_property": ["r²SCAN relaxation in a fixed cell for the elastic constants, 7 runs (24 atoms, 60 k-points): from 18 s (3 steps) to 48 s (6 steps) on 16 vCPUs (AMD EPYC), summing to 4.0 min."]}}